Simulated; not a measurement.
{"formula": "AgCu2TaS4", "space_group": "P-42m", "property": "second-order optical susceptibility", "method": {"name": "r²SCAN perturbation theory to third order, for the electrons at low frequency with the ions held", "program": "The DFT code, with our own scripts for the figures over directions", "known_error": "In our tests on 17 crystals with gaps over 1.5 eV in r²SCAN, a main entry was typically 15% from the one measured with infrared light and at worst 3 times it, in NaNO₂, and small entries were far rougher."}, "notes": ["The response has local fields but no excitons, and keeps r²SCAN's own gap, which is about 2.0 eV on its k-mesh, though a mesh can miss the band edges.", "d is half of χ⁽²⁾, in Voigt's notation with x, y and z along a, b and c. Symmetry, and Kleinman's at low frequency, gives the entries that aren't listed, and all change sign in the inverted crystal.", "A powder's d is Kurtz and Perry's root mean square over orientations, which ignores phase matching. The largest d is a size, without its sign.", "Copper's filled 3d levels lie too high in r²SCAN, which often makes the gap far too narrow, so the electrons' response may be several times too large.", "The values leave out spin–orbit coupling.", "The remaining notes are on the crystal's structure and ground state.", "r²SCAN puts Cu's and Ag's filled d levels too high, so such a compound's gap is typically 0.6 to 1.1 eV too narrow, and can close."], "values": {"powder_d_pm_per_V": 3.5, "largest_d_with_pump_and_harmonic_polarised_alike_pm_per_V": 4.78, "light_polarised_for_that_d": "at θ = 55° from z and φ = 45° from x", "d_pm_per_V": {"d14": -4.14}, "refractive_indices_for_light_polarised": {"across c": 2.342, "along c": 2.225}, "miller_ratio_pm_per_V": 0.044}, "structure": {"cell": {"a": 5.536, "c": 5.982}, "sites": [["Ag", "1a", 0, 0, 0], ["Cu", "2f", 0.5, 0, 0.5], ["Ta", "1c", 0, 0, 0.5], ["S", "4n", 0.2467, 0.2467, 0.287]], "relaxed_in": "r²SCAN", "starting_structure": "a calculated one, made by putting other elements into a structure from the Materials Project or the Crystallography Open Database and relaxing it with the learned potential PET-OMat"}, "ground_state": {"method": "r²SCAN", "program": "dft", "energy_above_hull_meV_per_atom": 0, "magnetic_order": "none"}, "notes_on_the_results": {"notes": ["Miller's ratio is the powder's d over the cube of the mean linear susceptibility. The run bounds its own numerical error at 0.01 pm/V in an entry of d."]}, "run_times": {"this_property": ["r²SCAN DFPT Raman tensors and χ⁽²⁾ with their ground state (8 atoms, 4×4×4 k-mesh, 5×5×5 k-mesh for the density and further k-points of its own for the field's response): 53 s on 16 vCPUs (AMD EPYC)."]}}